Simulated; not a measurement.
{"fragment": "CHCHO", "formula": "C2H2O", "face": "Ir(100)", "about": "Part of a network of reactions for the thermal atomic layer deposition of Ir on itself. The slab was cut from the crystal at rev-vdW-DF2's lattice (a = 3.859 Å), and is 7.7 Å thick, with its lowest 60% of atoms held. In rev-vdW-DF2 its surface energy is 22% above that of the lowest face that was tried, (111). In rev-vdW-DF2's tests of this slab with Cl, CO and an adatom, a finer k-mesh than the energies' moved an energy of adsorption by up to 0.009 eV (0.5%), a wider cell (where the site was the same) by 0.02 eV (0.9%), and more held layers by 0.06 eV (3.3%), where the percentages are of those energies' mean size. This face is as it was cut. A real clean Ir(100) takes on a denser, nearly hexagonal top layer, which many adsorbates undo, and which wasn't calculated.", "method": "Plane-wave PAW DFT. rev-vdW-DF2 made the structures and vibrations, from starts that learned potentials proposed, and r²SCAN+rVV10, optB88-vdW and RPBE are single points on those structures. optB88-vdW is close kin to rev-vdW-DF2, so their agreement shows little, and RPBE has no dispersion, so it binds large fragments too weakly. A star marks what is adsorbed. Each fragment is alone in its cell on a clean face, where a film that grows is crowded and rough. Energies are electronic, with no zero-point energy unless they say so. The slab is Ir80, with its lowest 48 atoms held, in a cell of 1.19 nm² by 25 Å, with a dipole correction. Its k-mesh is 2×2 shifted for structures and 3×3 shifted for energies, which are extrapolated from a Gaussian smearing of 0.2 eV. Each energy had a search for lower electronic states. rev-vdW-DF2's also tested for a magnet, and the other methods have spin only where it found one. Free molecules and solids were relaxed in rev-vdW-DF2 too, in cells and meshes of their own, and each method has one cutoff for them and the slab. Atoms count as bonded within 1.22 times the sum of their covalent radii plus 0.1 Å, and hollows of different stacking aren't told apart. Wavenumbers are with the slab held still, so by the reduced mass the stretch of a bond to one of its atoms is too low, by up to about half where that atom is much the lighter.", "search": "The learned potential PET-MAD relaxed 112 starts, which were made by docking it at random sites. It then tried 64 changes to the lowest. Another learned potential relaxed 144 more starts. DFT relaxed 3 of the proposed structures.", "known_errors": ["Against 9 binding energies of H, O and small molecules on Ru, Rh and Ir, derived from measurements, the mean absolute error was 0.33 eV (29% of the mean size) in rev-vdW-DF2, 0.49 (43%) in r²SCAN+rVV10, 0.33 (29%) in optB88-vdW and 0.29 (25%) in RPBE. In rev-vdW-DF2, all of them were too strong. RPBE's error is mostly that of NH₃ and two alkanes, which it binds too weakly or not at all. In rev-vdW-DF2, 7 differences between them of over 0.2 eV (0.61 on average) were 25% off, and 100% had the right sign. So rev-vdW-DF2 missed our pass mark (0.2 eV and 25%, with differences under 50% off and 85% right in sign). Trends between faces are barely tested. No measured case had a halogen, a precursor or a large ligand, or was on Mo or a compound.", "A random 75 early fragments were searched again, about three times as hard and from another seed. In rev-vdW-DF2 that found a state over 0.1 eV lower (3% of a mean formation energy) in 6 of them, by at most 0.8 eV. The larger ones among them had had about 50 to 65 starts on PET-MAD, where later ones have 112."], "first_starts_that_became_something_else_on_PET-MAD": {"CHCO* + H*": 23, "CCHO* + H*": 1}, "formation_energy_eV": {"reaction": "2 CH4(g) + H2O(g) → CHCHO* + 4 H2(g)", "rev-vdW-DF2": 1.52, "r²SCAN+rVV10": 1.56, "optB88-vdW": 1.53, "RPBE": 2.69, "range": "1.17 eV, 64% of their mean size (0.04 eV without RPBE)", "signs": "agree"}, "in_rev-vdW-DF2": {"bonded": "C to 2 Ir; C to 1 Ir; O to 2 Ir", "bonds_to_the_slab_Å": {"C1–Ir(s)": [2.03, 2.17], "C3–Ir(s)": [2.47], "O5–Ir(s)": [2.11, 2.17]}, "own_bonds_Å": {"C1–H2": 1.1, "C1–C3": 1.42, "C3–H4": 1.1, "C3–O5": 1.36}, "bader_charge_e": -0.57, "bader_charges_e": {"C1": -0.24, "H2": 0.08, "C3": 0.5, "H4": 0.09, "O5": -0.99}, "work_function_eV": {"clean": 5.81, "with_it": 5.36}, "d_band_centre_of_the_bonded_atoms_when_clean_eV": -2.02, "largest_move_of_a_slab_atom_Å": 0.13, "wavenumbers_cm-1": "152 223 290 346 438 527 658 773 846 954 1160 1227 1337 3023 3039", "poses_and_their_eV_above_it_on_the_structures_mesh": [["C to 2 Ir; C to 1 Ir; O to 2 Ir", 0.0], ["C to 2 Ir; O to 1 Ir", 0.21], ["C to 2 Ir; C to 1 Ir; O to 1 Ir", 0.41]], "structure_Å": "C1 0.00 0.00 1.64; H2 -0.09 -0.82 2.35; C3 -0.64 1.21 1.99; H4 -1.36 1.27 2.81; O5 -0.19 2.44 1.60; Ir(s) -1.53 -0.10 0.10; Ir(s) 1.28 -0.11 0.06; Ir(s) -1.61 2.69 0.05; Ir(s) 1.31 2.66 0.06"}, "run_times": ["a search for a fragment's poses with the learned potential PET-MAD (85 atoms): 655 s on 16 vCPUs (AMD EPYC).", "relaxations with a learned potential, and not DFT (85 atoms): 18 s on one shared H100.", "rev-vdW-DF2 relaxation of a slab, 4 runs (80 to 85 atoms): 58 to 612 s each on 16 vCPUs (AMD EPYC, Intel Xeon).", "rev-vdW-DF2 single point on a slab, with a search for lower electronic states, 3 runs (80 to 85 atoms): 29 to 641 s each on 16 vCPUs (AMD EPYC, Intel Xeon).", "r²SCAN+rVV10 single point on a slab, with a search for lower electronic states, 2 runs (80 to 85 atoms): 193 to 284 s each on 16 vCPUs (AMD EPYC).", "optB88-vdW single point on a slab, with a search for lower electronic states, 2 runs (80 to 85 atoms): 49 to 162 s each on 16 vCPUs (AMD EPYC, Intel Xeon).", "RPBE single point on a slab, with a search for lower electronic states, 2 runs (80 to 85 atoms): 56 to 63 s each on 16 vCPUs (AMD EPYC).", "rev-vdW-DF2 force constants of an adsorbate by finite differences in the DFT code (85 atoms): 906 s on 16 vCPUs (AMD EPYC)."]}